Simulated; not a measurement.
{"formula": "Mo2O4(P2O7)", "space_group": "Pnma", "property": "point defect", "of": {"defect": "interstitial Cu"}, "method": {"name": "HSE06 supercell at one k-point, with the atoms held where r²SCAN left them after a search in PBEsol, and corrected for its size", "program": "VASP 6.6.1, with our DFT code for the band gap and the permittivities, and pydefect 0.10.1 for the correction"}, "notes": ["Charges from +3 to −1 were calculated, in a supercell of 120 atoms whose images lie 12.4 Å apart. There, at one mean-value k-point, away from Γ, VASP relaxed 15 defect structures with PBEsol, and then, with r²SCAN, the best at each charge that the defect held. A relaxation stops, often at its first step in the second functional, once it is predicted to gain under 4 meV more in the first or 8 meV in the second, and that gain is counted. One that runs out of steps may have up to 50 meV left. The size correction (after Kumagai and Oba) uses a static permittivity of 5.9 to 10.5 by axis.", "VASP then ran HSE06 on four of the defect's structures and on the perfect cell, with the atoms held. Those are the states that were stable in r²SCAN or might become so, with any other spin that lay lowest in PBEsol but that neither of the two could hold, and the hybrid hasn't tested any other charge. The valence-band top is the perfect cell's highest level, moved by r²SCAN's step from its k-point to the true top, and the gap of 4.2 eV is HSE06's by our DFT code.", "Where Cu has a partly filled d or f shell, its levels are less sure, since its structures and spins come from semilocal functionals, and a hybrid too can misplace such a shell.", "Each charge's spin was chosen at a k-point that splits degenerate levels, and in PBEsol unless another came close there, so a higher one may be the true one. Only its likeliest places were calculated, so a lower one may have been missed. Only the nearest neighbours are listed, so longer bonds may be left out.", "In such a compound of Mo, HSE06's gap may be too wide as well as too narrow, and the levels' depths err with it.", "The remaining notes are on the crystal's structure and ground state.", "A real form can lie above another if it is made at high pressure or temperature. DFT can also misrank two forms, as r²SCAN puts rutile above anatase, and hcp Co above bcc.", "In a wide-gap oxide of Ti, V, Nb, Ta, Mo or W, the gap in r²SCAN is typically 0 to 15% below the measured edge of absorption, by our tests."], "caution": "Some of these results are doubtful; see the notes after them.", "values": {"host_band_gap_eV": 4.22, "stable_charges": [2, 1, 0], "transition_levels": [{"charges": "+2/+1", "above_valence_band_eV": 2.08, "below_conduction_band_eV": 2.14}, {"charges": "+1/0", "above_valence_band_eV": 3.56, "below_conduction_band_eV": 0.66}]}, "structure": {"cell": {"a": 12.681, "b": 6.315, "c": 10.621}, "sites": [["Mo", "4c", -0.0005, 0.25, 0.2231], ["Mo", "4c", 0.2498, 0.25, 0.4778], ["P", "4c", 0.0306, 0.25, 0.6883], ["P", "4c", 0.3436, 0.25, 0.9861], ["O", "4c", 0.046, 0.25, 0.0758], ["O", "4c", 0.107, 0.25, 0.5806], ["O", "4c", 0.112, 0.25, 0.3145], ["O", "4c", 0.3299, 0.25, 0.6019], ["O", "4c", 0.3363, 0.25, 0.3516], ["O", "4c", 0.4101, 0.25, 0.1006], ["O", "4c", 0.414, 0.25, 0.8633], ["O", "8d", 0.037, 0.0547, 0.7719], ["O", "8d", 0.2265, 0.5558, 0.4703]], "relaxed_in": "r²SCAN", "starting_structure": "a measured one from the Crystallography Open Database"}, "ground_state": {"method": "r²SCAN", "program": "our DFT code", "energy_above_hull_meV_per_atom": 17, "magnetic_order": "none"}, "notes_on_the_results": {"notes": ["As the Fermi level rises through the gap, the defect's charge goes from +2 to +1, then 0. (+2/+1) lies 2.08 eV above the valence-band top and 2.14 eV below the conduction-band bottom. (+1/0) lies 3.56 eV above the valence-band top and 0.66 eV below the conduction-band bottom. No negative state was found to be stable in the gap.", "Counting from the valence-band top, the study from r²SCAN's energies, in the same gap, has (+2/+1) at 1.99 eV; (+1/0) at 3.49 eV. Not all of that study's levels are settled.", "At a charge of +1, it has 4 O at 1.80 to 2.18 Å. At a charge of 0, with one unpaired electron and 72% of the atoms' spin on two Mo, it has 3 O at 1.81 to 2.17 Å. At a charge of +2, with one unpaired electron and 75% of the atoms' spin on one Cu, it has 4 O at 1.94 Å, and 4 O atoms have moved 0.7 to 1.0 Å off their sites.", "At a charge of 0, HSE06 leaves a force of 1.3 eV/Å, net of any in the perfect cell, on an atom, so that state might gain up to some tenths of an eV by relaxing.", "The remaining notes are on the crystal's structure and ground state.", "The crystal lies 17 meV per atom above another structure of this formula, one built by analogy with a form of W₂P₂O₁₁, in space group Pnma too but with its atoms arranged differently."], "on_the_method": {"known_error": "This sort of defect wasn't checked systematically, but donors' levels deeper than 0.1 eV were 0.3 eV from measured ones on average, and anion vacancies' 0.5 eV."}}, "run_times": {"this_property": ["Our DFT code, r²SCAN single point (60 atoms, 12 k-points): 30 s on 4 vCPUs (AMD EPYC).", "Our DFT code, HSE06 single point with band energies (60 atoms, 12 k-points, bands at 2 k-points): 5.6 min on 32 vCPUs (AMD EPYC).", "Our DFT code, r²SCAN single point with band energies (60 atoms, 45 k-points, bands at 4 k-points): 19 s on 16 vCPUs (AMD EPYC).", "Our DFT code, r²SCAN DFPT Γ-point phonons, permittivity and Born charges with their ground state (60 atoms, 12 k-points, further k-points of its own for the field's response): 3.7 min on 16 vCPUs (AMD EPYC).", "pydefect, finite-size charge corrections, 19 runs: 2 to 3 s each on 4 vCPUs (AMD EPYC), summing to 51 s.", "Its runs, timed or not, include those on the perfect crystal, and the semilocal search for the defect's structures."]}}